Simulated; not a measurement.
{"material": "GaN/In₀.₃₁₂₅Al₀.₆₈₇₅N on GaN(10−10)", "family": "junctions of wurtzite nitrides and oxides", "design": {"substrate": "GaN", "face": "10-10", "first": "GaN", "second": "In0.3125Al0.6875N"}, "junction": "GaN/In₀.₃₁₂₅Al₀.₆₈₇₅N on GaN(10−10)", "substrate": "GaN", "face": "10-10", "method": "VASP 6.6.1, with our DFT code for larger cells. Each layer is strained to the substrate's lattice and relaxed in r²SCAN+rVV10. Its band edges are HSE06's, plus the shift that spin–orbit coupling gives the valence edge in r²SCAN. A superlattice of the two, relaxed in r²SCAN, lines them up. An alloy's conduction edge is the centre of its lowest unfolded valley. For the second layer, our DFT code then relaxed the small cell and several random ones of 256 atoms in r²SCAN+rVV10, under the same strain, and calculated their levels in HSE06. The random cells' mean edges take the place of the small cell's. They are lined up with that cell by the mean potential at their atoms. The two programs' energies are matched at the small cell's highest filled and lowest empty levels, and our DFT code's unfolded weights are scaled to match VASP's in the small cell. The superlattice, the spin–orbit shift and the structures that are shown are the small cell's.", "check_against_measurements": {"summary": "Against ten measured wurtzite junctions, all with GaN or ZnO as one side, changes in the barrier for holes were worse than predicting none. That comes from ScAlN on GaN, which missed a second-hand value (Jin et al., 2020, as quoted by Lonergan et al., 2026) by 0.79 eV. Our DFT code gives the same barrier within 0.01, and the cause is unchecked. Scandium was left out of these rules after that was seen. The other nine missed by 0.07 on average, where their measured barriers average only 0.11 and none is over 0.25, so they miss the bar too. Of four barriers for electrons, two came out at about half the measured value, and one at over twice it. Larger barriers are unchecked, and the gaps weren't scored.", "properties": {"barrier for electrons": {"bar": "missed, with only four measured junctions against the six needed, which were 0.18 eV off on barriers that average 0.33", "least_change_taken_as_resolved": "0.35 eV"}, "barrier for holes": {"bar": "missed, with an error in a change of 0.25 eV, or 0.09 without one junction with scandium, where predicting no change has 0.17 and the bar is half of that", "least_change_taken_as_resolved": "0.35 eV"}}, "failed": {"barrier for holes, counting one junction with scandium, which was then left out of the family": "an error in a change of 0.25 eV, against a bar of 0.09 and 0.17 for predicting no change"}}, "limits": "The atoms are at rest and the interfaces abrupt. Each layer is taken as coherent and uniform, whether or not it could be grown so. This method's gaps are mostly too small, by up to about 0.3 eV in cubic III–V compounds, 0.5 in cubic II–VI ones and 0.9 in ZnO, so it can close a narrow gap that is really open. In the second layer, the small cell lines indium up in a chain, which tends to lift and split its top valence levels. That is why the edges are from larger cells. The splitting and the structures that are shown, the superlattice's too, have the chain, and aren't the random alloy's. The random cells' standard errors are only from the scatter between them, and their edges aren't known to have converged with their size. In the second layer, the highest level of some random cells is a tail state with little of Γ's weight, and their band itself lies lower. The check against measurements was made without the larger cells, so it doesn't test that step.", "definition": "A barrier is the step in energy that a carrier meets in passing from the first layer into the second, as the mean of the superlattice's two interfaces. For electrons it is the second layer's conduction edge less the first's, and for holes the first layer's valence edge less the second's.", "barriers_eV": {"HSE06": {"electrons": -0.197, "holes": 0.199}, "HSE06 with spin–orbit coupling": {"electrons": -0.197, "holes": 0.204}}, "alignment_as_calculated": "of type II, with electrons in the second layer and holes in the first, whose edges lie 3.03 eV apart, though its smaller barrier is near enough to zero for the method's error to change the type", "first_layer": {"material": "GaN", "cell": "four atoms", "unstrained_a_by_Vegards_law_A": 3.182, "mean_strain_in_plane_percent": 0.0, "strain_along_growth_axis_percent": -0.0, "mean_tensile_stress_in_plane_GPa": 0.0, "mean_bond_lengths_A": {"Ga–N": 1.947}, "band_gap_eV": {"HSE06": 3.224, "HSE06 with spin–orbit coupling": 3.222}, "HSE06_valleys_above_conduction_edge_eV": {"Γ": [-0.0], "U": [2.18, 2.18, 2.18], "K": [3.11], "M": [3.15, 3.15, 3.15]}, "r2SCAN_splitting_of_top_two_valence_bands_eV": 0.004, "structure_before_relaxing": {"cell_A": [[5.181, 0.0, 0.0], [0.0, 3.182, 0.0], [0.0, -1.591, 2.756]], "symbols": ["Ga", "N", "Ga", "N"], "positions_A": [[1.295, 0.0, 1.837], [3.238, 0.0, 1.837], [3.886, 1.591, 0.919], [0.648, 1.591, 0.919]]}, "structure_after_relaxing": {"cell_A": [[5.181, 0.0, 0.0], [0.0, 3.182, 0.0], [0.0, -1.591, 2.756]], "symbols": ["Ga", "N", "Ga", "N"], "positions_A": [[1.291, 0.0, 1.837], [3.243, 0.0, 1.837], [3.881, 1.591, 0.919], [0.652, 1.591, 0.919]]}}, "second_layer": {"material": "In0.3125Al0.6875N", "cell": "one special quasirandom structure of 32 atoms, and 12 random cells of 256 for its edges", "unstrained_a_by_Vegards_law_A": 3.24, "mean_strain_in_plane_percent": -1.1, "strain_along_growth_axis_percent": 0.75, "mean_tensile_stress_in_plane_GPa": -4.8, "mean_bond_lengths_A": {"Al–N": 1.909, "In–N": 2.101}, "band_gap_eV": {"HSE06": 3.226, "HSE06 with spin–orbit coupling": 3.229}, "standard_errors_of_the_random_cells_mean_eV": {"valence_edge": 0.024, "conduction_edge": 0.009, "gap": 0.027}, "small_cells_HSE06_valleys_above_its_own_conduction_edge_eV": {"Γ": [0.0], "U": [2.01, 2.07, 2.02], "K": [2.66], "M": [2.78, 2.97, 2.82]}, "small_cells_r2SCAN_splitting_of_top_two_valence_bands_by_strain_and_its_low_symmetry_eV": 0.108, "small_cells_own_highest_level_above_the_valence_edge_eV": 0.216, "structure_before_relaxing": {"cell_A": [[10.362, 0.0, 0.0], [0.0, 6.364, 0.0], [0.0, -3.182, 5.649]], "symbols": ["In", "N", "Al", "N", "In", "N", "Al", "N", "Al", "N", "In", "N", "In", "N", "Al", "N", "In", "N", "Al", "N", "Al", "N", "Al", "N", "Al", "N", "Al", "N", "Al", "N", "Al", "N"], "positions_A": [[1.295, 0.0, 1.883], [3.238, 0.0, 1.883], [3.886, 1.591, 0.942], [0.648, 1.591, 0.942], [1.295, -1.591, 4.708], [3.238, -1.591, 4.708], [3.886, 0.0, 3.766], [0.648, 0.0, 3.766], [1.295, 3.182, 1.883], [3.238, 3.182, 1.883], [3.886, 4.773, 0.942], [0.648, 4.773, 0.942], [1.295, 1.591, 4.708], [3.238, 1.591, 4.708], [3.886, 3.182, 3.766], [0.648, 3.182, 3.766], [6.476, 0.0, 1.883], [8.419, 0.0, 1.883], [9.067, 1.591, 0.942], [5.829, 1.591, 0.942], [6.476, -1.591, 4.708], [8.419, -1.591, 4.708], [9.067, 0.0, 3.766], [5.829, 0.0, 3.766], [6.476, 3.182, 1.883], [8.419, 3.182, 1.883], [9.067, 4.773, 0.942], [5.829, 4.773, 0.942], [6.476, 1.591, 4.708], [8.419, 1.591, 4.708], [9.067, 3.182, 3.766], [5.829, 3.182, 3.766]]}, "structure_after_relaxing": {"cell_A": [[10.362, 0.0, 0.0], [0.0, 6.364, 0.0], [0.0, -3.182, 5.654]], "symbols": ["In", "N", "Al", "N", "In", "N", "Al", "N", "Al", "N", "In", "N", "In", "N", "Al", "N", "In", "N", "Al", "N", "Al", "N", "Al", "N", "Al", "N", "Al", "N", "Al", "N", "Al", "N"], "positions_A": [[1.258, 0.011, 1.918], [3.43, 0.122, 1.986], [3.92, 1.626, 0.961], [0.518, 1.72, 0.982], [1.318, -1.622, 4.718], [3.467, -1.603, 4.721], [3.989, 0.007, 3.79], [0.427, -0.027, 3.794], [1.205, 3.161, 1.9], [3.142, 3.048, 1.988], [3.917, 4.721, 0.935], [0.54, 4.636, 1.001], [1.249, 1.614, 4.698], [3.378, 1.598, 4.557], [3.962, 3.17, 3.733], [0.458, 3.198, 3.592], [6.49, 0.044, 1.899], [8.608, -0.001, 1.885], [9.016, 1.613, 0.934], [5.797, 1.751, 0.865], [6.449, -1.579, 4.731], [8.364, -1.606, 4.735], [8.966, -0.014, 3.786], [5.861, 0.014, 3.916], [6.512, 3.181, 1.872], [8.387, 3.163, 1.891], [9.006, 4.736, 0.94], [6.025, 4.657, 0.849], [6.517, 1.598, 4.703], [8.417, 1.599, 4.712], [8.952, 3.187, 3.743], [5.888, 3.188, 3.731]]}}, "superlattice_before_relaxing": {"cell_A": [[10.362, 0.0, 0.0], [0.0, 6.364, 0.0], [0.0, 0.0, 22.331]], "symbols": ["Ga", "N", "Ga", "N", "Ga", "N", "Ga", "N", "Ga", "N", "Ga", "N", "Ga", "N", "Ga", "N", "Ga", "N", "Ga", "N", "Ga", "N", "Ga", "N", "Ga", "N", "Ga", "N", "Ga", "N", "Ga", "N", "Ga", "N", "Ga", "N", "Ga", "N", "Ga", "N", "Ga", "N", "Ga", "N", "Ga", "N", "Ga", "N", "Ga", "N", "Ga", "N", "Ga", "N", "Ga", "N", "Ga", "N", "Ga", "N", "Ga", "N", "Ga", "N", "In", "N", "Al", "N", "In", "N", "Al", "N", "Al", "N", "In", "N", "In", "N", "Al", "N", "In", "N", "Al", "N", "Al", "N", "Al", "N", "Al", "N", "Al", "N", "Al", "N", "Al", "N", "In", "N", "Al", "N", "In", "N", "Al", "N", "Al", "N", "In", "N", "In", "N", "Al", "N", "In", "N", "Al", "N", "Al", "N", "Al", "N", "Al", "N", "Al", "N", "Al", "N", "Al", "N"], "positions_A": [[1.291, 0.0, 1.837], [3.243, -0.0, 1.837], [3.881, 1.591, 0.919], [0.652, 1.591, 0.919], [1.291, 4.773, 4.593], [3.243, 4.773, 4.593], [3.881, 6.364, 3.674], [0.652, 0.0, 3.674], [1.291, 3.182, 7.348], [3.243, 3.182, 7.348], [3.881, 4.773, 6.43], [0.652, 4.773, 6.43], [1.291, 1.591, 10.104], [3.243, 1.591, 10.104], [3.881, 3.182, 9.185], [0.652, 3.182, 9.186], [1.291, 3.182, 1.837], [3.243, 3.182, 1.837], [3.881, 4.773, 0.919], [0.652, 4.773, 0.919], [1.291, 1.591, 4.593], [3.243, 1.591, 4.593], [3.881, 3.182, 3.674], [0.652, 3.182, 3.674], [1.291, 0.0, 7.348], [3.243, -0.0, 7.348], [3.881, 1.591, 6.43], [0.652, 1.591, 6.43], [1.291, 4.773, 10.104], [3.243, 4.773, 10.104], [3.881, 6.364, 9.185], [0.652, -0.0, 9.186], [6.472, 0.0, 1.837], [8.424, -0.0, 1.837], [9.062, 1.591, 0.919], [5.833, 1.591, 0.919], [6.472, 4.773, 4.593], [8.424, 4.773, 4.593], [9.062, 6.364, 3.674], [5.833, 0.0, 3.674], [6.472, 3.182, 7.348], [8.424, 3.182, 7.348], [9.062, 4.773, 6.43], [5.833, 4.773, 6.43], [6.472, 1.591, 10.104], [8.424, 1.591, 10.104], [9.062, 3.182, 9.185], [5.833, 3.182, 9.186], [6.472, 3.182, 1.837], [8.424, 3.182, 1.837], [9.062, 4.773, 0.919], [5.833, 4.773, 0.919], [6.472, 1.591, 4.593], [8.424, 1.591, 4.593], [9.062, 3.182, 3.674], [5.833, 3.182, 3.674], [6.472, 0.0, 7.348], [8.424, -0.0, 7.348], [9.062, 1.591, 6.43], [5.833, 1.591, 6.43], [6.472, 4.773, 10.104], [8.424, 4.773, 10.104], [9.062, 6.364, 9.185], [5.833, -0.0, 9.186], [1.258, 0.011, 12.94], [3.43, 0.122, 13.009], [3.92, 1.626, 11.984], [0.518, 1.72, 12.005], [1.318, 4.742, 15.741], [3.467, 4.761, 15.744], [3.989, 0.007, 14.812], [0.427, 6.337, 14.817], [1.205, 3.161, 12.922], [3.142, 3.048, 13.011], [3.917, 4.721, 11.958], [0.54, 4.636, 12.023], [1.249, 1.614, 15.72], [3.378, 1.598, 15.58], [3.962, 3.17, 14.756], [0.458, 3.198, 14.614], [6.49, 0.044, 12.921], [8.608, 6.363, 12.908], [9.016, 1.613, 11.957], [5.797, 1.751, 11.888], [6.449, 4.785, 15.753], [8.364, 4.758, 15.757], [8.966, 6.35, 14.809], [5.861, 0.014, 14.938], [6.512, 3.181, 12.894], [8.387, 3.163, 12.913], [9.006, 4.736, 11.963], [6.025, 4.657, 11.871], [6.517, 1.598, 15.726], [8.417, 1.599, 15.735], [8.952, 3.187, 14.765], [5.888, 3.188, 14.754], [1.258, 3.193, 18.595], [3.43, 3.304, 18.663], [3.92, 4.808, 17.638], [0.518, 4.902, 17.659], [1.318, 1.56, 21.395], [3.467, 1.579, 21.398], [3.989, 3.189, 20.466], [0.427, 3.155, 20.471], [1.205, 6.343, 18.576], [3.142, 6.23, 18.665], [3.917, 1.539, 17.612], [0.54, 1.454, 17.677], [1.249, 4.796, 21.375], [3.378, 4.78, 21.234], [3.962, 6.352, 20.41], [0.458, 0.016, 20.268], [6.49, 3.226, 18.575], [8.608, 3.181, 18.562], [9.016, 4.795, 17.611], [5.797, 4.933, 17.542], [6.449, 1.603, 21.407], [8.364, 1.576, 21.411], [8.966, 3.168, 20.463], [5.861, 3.196, 20.592], [6.512, 6.363, 18.548], [8.387, 6.345, 18.567], [9.006, 1.554, 17.617], [6.025, 1.475, 17.525], [6.517, 4.78, 21.38], [8.417, 4.781, 21.389], [8.952, 0.005, 20.419], [5.888, 0.006, 20.408]]}, "superlattice_after_relaxing": {"cell_A": [[10.362, 0.0, 0.0], [0.0, 6.364, 0.0], [0.0, 0.0, 22.331]], "symbols": ["Ga", "N", "Ga", "N", "Ga", "N", "Ga", "N", "Ga", "N", "Ga", "N", "Ga", "N", "Ga", "N", "Ga", "N", "Ga", "N", "Ga", "N", "Ga", "N", "Ga", "N", "Ga", "N", "Ga", "N", "Ga", "N", "Ga", "N", "Ga", "N", "Ga", "N", "Ga", "N", "Ga", "N", "Ga", "N", "Ga", "N", "Ga", "N", "Ga", "N", "Ga", "N", "Ga", "N", "Ga", "N", "Ga", "N", "Ga", "N", "Ga", "N", "Ga", "N", "In", "N", "Al", "N", "In", "N", "Al", "N", "Al", "N", "In", "N", "In", "N", "Al", "N", "In", "N", "Al", "N", "Al", "N", "Al", "N", "Al", "N", "Al", "N", "Al", "N", "Al", "N", "In", "N", "Al", "N", "In", "N", "Al", "N", "Al", "N", "In", "N", "In", "N", "Al", "N", "In", "N", "Al", "N", "Al", "N", "Al", "N", "Al", "N", "Al", "N", "Al", "N", "Al", "N"], "positions_A": [[1.28, -0.001, 1.932], [3.246, 0.003, 1.804], [3.932, 1.582, 0.869], [0.597, 1.575, 1.067], [1.288, 4.772, 4.628], [3.245, 4.772, 4.583], [3.881, 6.364, 3.657], [0.646, -0.002, 3.744], [1.285, 3.178, 7.335], [3.239, 3.168, 7.331], [3.88, 4.777, 6.433], [0.647, 4.78, 6.453], [1.282, 1.621, 10.096], [3.251, 1.602, 10.214], [3.872, 3.165, 9.17], [0.629, 3.165, 9.136], [1.279, 3.18, 1.899], [3.251, 3.175, 1.79], [3.935, 4.778, 0.899], [0.592, 4.785, 1.075], [1.287, 1.591, 4.623], [3.242, 1.592, 4.57], [3.881, 3.182, 3.65], [0.65, 3.183, 3.726], [1.284, 0.006, 7.365], [3.242, 0.019, 7.346], [3.884, 1.591, 6.406], [0.642, 1.586, 6.442], [1.231, 4.748, 10.055], [3.173, 4.775, 9.977], [3.873, 6.394, 9.192], [0.637, 0.02, 9.196], [6.479, 0.001, 1.822], [8.415, -0.001, 1.824], [9.016, 1.584, 0.867], [5.88, 1.571, 0.844], [6.47, 4.773, 4.58], [8.421, 4.771, 4.598], [9.06, 6.363, 3.669], [5.831, 0.0, 3.654], [6.468, 3.183, 7.334], [8.415, 3.181, 7.373], [9.056, 4.775, 6.449], [5.832, 4.782, 6.424], [6.448, 1.633, 10.139], [8.405, 1.597, 10.209], [9.049, 3.17, 9.222], [5.825, 3.192, 9.162], [6.475, 3.179, 1.791], [8.415, 3.178, 1.811], [9.014, 4.775, 0.872], [5.884, 4.791, 0.854], [6.472, 1.592, 4.575], [8.421, 1.592, 4.593], [9.059, 3.182, 3.662], [5.833, 3.183, 3.639], [6.467, 0.006, 7.365], [8.418, 0.003, 7.386], [9.054, 1.59, 6.443], [5.835, 1.589, 6.417], [6.512, 4.755, 10.098], [8.459, 4.77, 10.184], [9.048, 6.378, 9.242], [5.834, 0.01, 9.224], [1.252, 0.012, 12.852], [3.41, 0.117, 13.045], [3.86, 1.634, 12.039], [0.564, 1.736, 11.872], [1.319, 4.743, 15.704], [3.468, 4.762, 15.758], [3.993, 0.007, 14.831], [0.443, 6.342, 14.755], [1.221, 3.166, 12.861], [3.128, 3.062, 13.059], [3.866, 4.723, 11.964], [0.595, 4.625, 11.874], [1.258, 1.616, 15.688], [3.389, 1.6, 15.608], [3.967, 3.174, 14.781], [0.457, 3.198, 14.557], [6.493, 0.042, 12.92], [8.627, 6.363, 12.919], [9.057, 1.623, 12.001], [5.742, 1.768, 11.957], [6.459, 4.783, 15.759], [8.377, 4.759, 15.752], [8.977, 6.351, 14.811], [5.871, 0.012, 14.948], [6.505, 3.178, 12.938], [8.393, 3.166, 12.933], [9.054, 4.73, 12.0], [5.97, 4.637, 11.938], [6.522, 1.595, 15.738], [8.429, 1.598, 15.735], [8.957, 3.186, 14.771], [5.896, 3.186, 14.785], [1.247, 3.198, 18.623], [3.425, 3.324, 18.684], [3.925, 4.805, 17.638], [0.53, 4.895, 17.636], [1.309, 1.536, 21.415], [3.446, 1.571, 21.285], [3.992, 3.202, 20.482], [0.441, 3.178, 20.536], [1.218, 6.335, 18.564], [3.146, 6.213, 18.667], [3.916, 1.548, 17.643], [0.559, 1.458, 17.665], [1.31, 4.817, 21.427], [3.443, 4.784, 21.349], [3.967, 6.33, 20.4], [0.474, -0.01, 20.262], [6.504, 3.222, 18.593], [8.628, 3.181, 18.543], [9.027, 4.792, 17.591], [5.807, 4.919, 17.544], [6.466, 1.559, 21.366], [8.372, 1.567, 21.304], [8.975, 3.177, 20.434], [5.862, 3.182, 20.619], [6.52, 6.355, 18.531], [8.398, 6.341, 18.532], [9.022, 1.553, 17.603], [6.028, 1.478, 17.536], [6.47, 4.799, 21.377], [8.373, 4.784, 21.31], [8.966, -0.01, 20.365], [5.884, -0.006, 20.368]]}, "run_times": ["r²SCAN+rVV10 relaxation of the 32-atom cell in our DFT code (32 atoms): 19 s on 16 vCPUs (Intel Xeon).", "HSE06 levels of the 32-atom cell in our DFT code (32 atoms): 49 s on 16 vCPUs (Intel Xeon).", "r²SCAN+rVV10 relaxation of a random cell of 256 atoms in our DFT code, 12 runs (256 atoms): 122 to 374 s each on 32 vCPUs (AMD EPYC, Intel Xeon).", "HSE06 levels of a random cell of 256 atoms in our DFT code, 6 runs (256 atoms): 95 to 264 s each on 32 vCPUs (AMD EPYC, Intel Xeon).", "HSE06 levels of a random cell of 256 atoms in our DFT code, 6 runs (256 atoms): 15 to 23 s each on one H100."]}